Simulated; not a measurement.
{"formula": "Cs2Sn(NH2)6", "space_group": "P-3", "property": "point defect", "of": {"defect": "Sb on Sn's site"}, "method": {"name": "HSE06 supercell at one k-point, with the atoms held where r²SCAN+rVV10 left them after a search in PBEsol, and corrected for its size", "program": "VASP 6.6.1, with our DFT code for the band gap and the permittivities, and pydefect 0.10.1 for the correction"}, "notes": ["Charges from +1 to −1 were calculated, in a supercell of 126 atoms whose images lie 11.9 Å apart. There, at one mean-value k-point, away from Γ, VASP relaxed eleven defect structures with PBEsol, and then, with r²SCAN+rVV10, the best at each charge that the defect held. A relaxation stops, often at its first step in the second functional, once it is predicted to gain under 4 meV more in the first or 8 meV in the second, and that gain is counted. One that runs out of steps may have up to 50 meV left. The size correction (after Kumagai and Oba) uses a static permittivity of 5.7 to 6.5 by axis.", "Only the nearest neighbours are listed, so longer bonds may be left out.", "The remaining notes are on the crystal's structure and ground state.", "The gap in r²SCAN+rVV10 is typically 20 to 30% too narrow, by our tests."], "caution": "Some of these results are doubtful; see the notes after them.", "structure": {"cell": {"a": 6.869, "c": 5.554}, "sites": [["Cs", "2d", "1/3", "2/3", 0.2402], ["Sn", "1a", 0, 0, 0], ["N", "6g", 0.1071, 0.3028, 0.7824], ["H", "6g", 0.0682, 0.2584, 0.6064], ["H", "6g", 0.1269, 0.7226, 0.7853]], "relaxed_in": "r²SCAN+rVV10", "starting_structure": "a calculated one from the Materials Project"}, "values": {"host_band_gap_eV": 4.25, "stable_charges": null, "transition_levels": [{"charges": "+1/-1", "above_valence_band_eV": null, "below_conduction_band_eV": null}]}, "ground_state": {"method": "r²SCAN+rVV10", "program": "our DFT code", "energy_above_hull_meV_per_atom": 0, "magnetic_order": "none"}, "notes_on_the_results": {"notes": ["VASP then ran HSE06 on three of the defect's structures and on the perfect cell, with the atoms held. Those are the states that were stable in r²SCAN or might become so, and the hybrid hasn't tested any other charge. The valence-band top is the perfect cell's highest level, moved by r²SCAN's step from its k-point to the true top, and the gap of 4.2 eV is HSE06's by our DFT code. These values leave out spin–orbit coupling, which narrows the ground state's gap by 0.03 eV.", "As the Fermi level rises through the gap, the defect's charge seems to go from +1 to −1. (+1/−1) isn't settled: at a charge of 0, the study in r²SCAN, with self-interaction taken out, traps its electron, and the hybrid binds it less than that study does, and by under 0.6 eV if at all, on a structure from that study. Whatever that state's energy, the charges +1 and −1 cross 3.45 eV above the valence-band top and 0.80 eV below the conduction-band bottom, so the donor level is at least that deep. The charge of −1 may not be stable at all, since the state at a charge of 0 may lie lower.", "Counting from the valence-band top, the study from r²SCAN+rVV10's energies, in the same gap, has (+1/0) at 2.96 eV; (0/−1) unsettled at 3.65 eV. That study's energy at a charge of 0 isn't plain r²SCAN's, whose self-interaction tends to spread a carrier. The trapped electron's energy is taken from its orbital, as calculated in the same structure without that carrier. Not all of that study's levels are settled.", "At a charge of +1, it has 6 N at 2.11 Å, where Sn had 6 N at 2.19 Å. At a charge of −1, it has 5 N at 2.13 to 2.48 Å, where Sn had 6 N at 2.19 Å (of which 1 N is now 3.37 Å away), and one N atom has moved 1.2 Å away from the defect's site.", "With self-interaction taken out, the study in r²SCAN traps an electron 1.28 eV from the conduction-band bottom, at a charge of 0. Methods can differ by half an eV or more on such a carrier, even on one structure.", "These further numbers aren't settled. A state at a charge of 0 isn't counted, since a carrier is bound less than in r²SCAN with its self-interaction taken out. If it is counted, then by HSE06's own states, at +1, 0 and −1, the metastable (+1/0) lies 0.36 eV below the conduction-band bottom.", "HSE06 often makes so wide a gap too narrow, by a few tenths of an eV or, in the widest, by over 2 eV, so levels may lie further from one edge or both than is given, and one just inside the true gap may be missed."], "on_the_method": {"known_error": "Twenty donors' levels were 0.13 eV from measured ones on average, but the eight deeper than 0.1 eV were 0.3 off and the worst 1.2."}}, "run_times": {"this_property": ["Our DFT code, r²SCAN single point (21 atoms, 4×4×4 k-mesh): 10 s on 4 vCPUs (AMD EPYC).", "Our DFT code, r²SCAN single point (21 atoms, 180 k-points): 7 s on 16 vCPUs (AMD EPYC).", "Our DFT code, r²SCAN single point with band energies (21 atoms, 4×4×4 k-mesh, bands at 62 k-points): 8 s on 16 vCPUs (AMD EPYC).", "Our DFT code, r²SCAN single point with band energies (21 atoms, 4×4×4 k-mesh, bands at 3 k-points): 8 s on 4 vCPUs (AMD EPYC).", "Our DFT code, HSE06 single point (21 atoms, 36 k-points): 24 s on 16 vCPUs (AMD EPYC).", "Our DFT code, r²SCAN single point with band energies (21 atoms, 96 k-points, bands at 4 k-points): 12 s on 4 vCPUs (Intel Xeon).", "Our DFT code, r²SCAN DFPT Γ-point phonons, permittivity and Born charges with their ground state (21 atoms, 4×4×4 k-mesh, further k-points of its own for the field's response): 22 s on 16 vCPUs (AMD EPYC).", "pydefect, finite-size charge corrections, 18 runs: 1 to 3 s each on 4 vCPUs, summing to 44 s.", "Its runs, timed or not, include those on the perfect crystal, and the semilocal search for the defect's structures."]}}